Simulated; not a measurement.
{"subject": "a clean grain boundary", "material": "Ag (fcc)", "boundary": "Σ41 (540)[001] symmetric tilt boundary", "method": "Plane-wave PAW DFT in our DFT code, at 0 K, without vibrations or spin–orbit coupling. The cell is a periodic bicrystal of 158 atoms, with two equivalent boundaries about 13 Å apart. r²SCAN relaxed its atoms (to 0.01 eV/Å, from a shaken start in place of the program's test for saddles) and its third vector, with the other two held at r²SCAN's bulk lattice. The boundary's energy is the bicrystal's excess over the perfect crystal, on the same k-points in the plane. The work of separation is the energy to part one boundary into two faces in the same repeat, so it has no plastic work and no larger reconstruction. The faces are as the cut leaves them, and may keep part of the boundary. r²SCAN relaxed the faces on a coarser mesh, and their energy is on the bicrystal's. The values in PBEsol and RPBE are single points on r²SCAN's structures, scaled evenly to each method's own bulk volume. The bicrystal's mesh has 36 k-points, a Gaussian smearing of 0.15 eV is extrapolated to none, and the smooth cutoff's middle is 450 eV in r²SCAN, 450 eV in PBEsol and 450 eV in RPBE. The search for lower electronic states was on for these energies.", "search": "Potentials only proposed the structures. 929 trials, many with annealing, varied the grains' slide and the boundary's number of atoms, in repeats of up to 2 coincidence cells. Most ran on the learned potential NEP89, and the learned potential PET-MAD ranked the best. The first two searches, which were independent, ended on the same energy. r²SCAN relaxed 6 candidates, and this is the lowest that ended soundly, or the simplest within 0.003 J/m² plus 0.7% of it. The cut is the weakest that the potential found among 123 flat and wavy ones, with the two weakest compared in r²SCAN.", "lab_check": "This sort missed its lab check, of clean boundaries in metals. The median of three of our higher-energy boundaries stood for a polycrystal. The energies were measured hot, and ours are at 0 K. Works of separation are unchecked.", "our_tests": "These are of samples from all our crystals. Of 62 boundaries searched again, about three times as long and from other seeds, 4 fell by 3 to 5% in energy and no other by over 1%. In 30, grains 1.7 times as thick changed the energy by 1.3% on average (at most 6.5%), and the excess volume by 0.03 Å (10% of its mean). Relaxing 13 again, with no symmetry and the program's own tolerances and test for saddles, left 12 within 0.5%, while one grain of the other transformed. On six, VASP's r²SCAN was within 3% of our DFT code's in the work of separation, and in the energy within 4%, or 0.003 J/m² for a twin of 0.02.", "doubts": ["Some of these results are doubtful; see the notes after them."], "geometry": {"relation": "The upper grain is the lower one turned by 180° about the boundary's normal.", "disorientation_deg": 12.7, "lower_grain's_directions": {"x": "[001]", "y": "[4-50]"}, "r²SCAN_lattice_constants_A": [4.105, 4.105, 4.105], "in_series": ["symmetric tilt about [001], at 77.3° (the tilt angle, which is 0° on (100))"]}, "boundary_energy_J_m2": {"r²SCAN": 0.335, "PBEsol": 0.403, "RPBE": 0.267}, "work_of_separation_J_m2": {"r²SCAN": 1.88, "PBEsol": 2.07, "RPBE": 1.12}, "agreement": "The methods agree on the sign of the boundary's energy, and span 41% of r²SCAN's value. The methods agree on the sign of the work of separation, and span 51% of r²SCAN's value.", "r²SCAN_plain_faces": {"about": "r²SCAN relaxed the perfect crystal's slab, 14 Å thick or more and in its smallest repeat, at the flat cut on this plane that the potential found weakest. Where the grains' planes differ, it's the mean of their two slabs. The work to those faces is the work of that cleaving less the boundary's energy.", "work_of_cleaving_the_perfect_crystal_J_m2": 2.18, "work_of_separation_to_those_faces_J_m2": 1.84}, "r²SCAN_form": {"about": "A bond joins atoms within 3.5 Å. An atom is disturbed if its nearest shells, of twelve or more atoms, lie, as a root mean square, over a tenth of the shortest bond from their places in either grain. A hole's radius is the distance from its middle to the nearest nucleus. Counts are for one boundary.", "excess_volume_A3_per_A2": 0.19, "repeat_in_coincidence_cells": 2, "repeat's_area_A2": 107.9, "the_boundary's_plane_is": "a mirror", "disturbed_atoms_per_nm2": 20.4, "net_bonds_missing_per_nm2": 3.7, "bonds_cut_in_separation_per_nm2": 48.2, "shortest_distances_A": {"bicrystal": {"Ag–Ag": 2.67}, "bulk": {"Ag–Ag": 2.9}}, "roomiest_hole's_radius_A": {"bicrystal": 2.35, "bulk": 2.05}}, "r²SCAN_sites": {"about": "The 12 most disturbed of the boundary's unlike sites, and then the bulk's.", "columns": ["element", "height_over_the_boundary_A", "in_each_repeat", "bonds", "shortest_bond_A", "mean_bond_A", "voronoi_volume_A3", "bader_charge_e"], "rows": [["Ag", 0.0, 1, 11, 2.67, 2.87, 17.1, -0.04], ["Ag", 0.0, 1, 13, 2.77, 3.09, 20.1, 0.03], ["Ag", 0.0, 1, 13, 2.77, 3.09, 20.1, 0.03], ["Ag", 2.66, 2, 10, 2.67, 2.81, 16.9, -0.02], ["Ag", 2.29, 2, 11, 2.76, 2.91, 18.0, -0.01], ["Ag", 1.36, 2, 11, 2.72, 2.86, 17.3, -0.01], ["Ag", 1.36, 2, 11, 2.72, 2.86, 17.3, -0.01], ["Ag", 0.0, 1, 11, 2.82, 2.89, 18.1, 0.01], ["Ag", 1.51, 2, 13, 2.92, 3.05, 19.6, 0.02], ["Ag", 0.0, 1, 12, 2.92, 2.96, 18.4, 0.0], ["Ag", 0.0, 1, 12, 2.92, 2.96, 18.4, 0.0], ["Ag", 3.42, 2, 12, 2.74, 2.97, 18.1, 0.01], ["Ag", "bulk", null, 12, 2.9, 2.9, 17.3, 0.0]]}, "r²SCAN_other_forms": [{"repeat_in_coincidence_cells": 2, "boundary_energy_J_m2": 0.348, "excess_volume_A3_per_A2": 0.15}, {"repeat_in_coincidence_cells": 1, "boundary_energy_J_m2": 0.349, "excess_volume_A3_per_A2": 0.13}], "r²SCAN_structure": {"about": "The relaxed bicrystal, in Cartesian Å. One boundary lies at z = 12.85, and the other at about 0.", "cell": [[8.21, 0.0, 0.0], [-2.053, 13.143, 0.0], [0.0, 0.0, 25.704]], "atoms": ["Ag 0.50 0.72 0.00", "Ag 6.16 1.78 0.00", "Ag 6.16 4.89 0.00", "Ag 2.06 4.84 0.00", "Ag 2.06 7.85 0.00", "Ag 6.16 7.85 0.00", "Ag 6.15 10.88 0.00", "Ag 2.07 10.88 0.00", "Ag 3.60 0.72 0.00", "Ag -0.02 3.37 1.36", "Ag 4.13 3.37 1.36", "Ag 0.01 6.32 1.42", "Ag 4.10 6.33 1.42", "Ag 4.11 9.32 1.43", "Ag 0.00 9.27 1.44", "Ag 4.11 12.35 1.51", "Ag 0.00 12.14 1.65", "Ag 2.05 1.81 2.29", "Ag 6.16 1.89 2.66", "Ag 2.05 4.74 2.81", "Ag 6.16 4.78 2.84", "Ag 6.16 7.69 2.85", "Ag 2.06 7.69 2.86", "Ag 6.13 10.61 2.94", "Ag 2.09 10.62 2.94", "Ag 0.04 0.28 3.42", "Ag 4.07 0.28 3.43", "Ag 0.04 3.15 4.14", "Ag 4.07 3.15 4.15", "Ag 0.01 6.08 4.28", "Ag 4.10 6.08 4.28", "Ag 4.11 9.01 4.32", "Ag 0.00 9.01 4.32", "Ag 0.00 11.86 4.61", "Ag 4.11 11.92 4.61", "Ag 2.05 1.53 5.26", "Ag 6.16 1.57 5.39", "Ag 6.16 4.45 5.66", "Ag 2.05 4.46 5.67", "Ag 6.16 7.38 5.72", "Ag 2.05 7.39 5.72", "Ag 6.13 10.31 5.86", "Ag 2.08 10.31 5.86", "Ag 4.11 0.00 6.43", "Ag 0.00 0.00 6.43", "Ag 0.02 2.84 6.99", "Ag 4.08 2.84 6.99", "Ag 4.11 5.75 7.13", "Ag 0.00 5.76 7.13", "Ag 4.11 8.68 7.18", "Ag 0.00 8.69 7.19", "Ag 0.00 11.57 7.46", "Ag 4.11 11.61 7.59", "Ag 2.05 1.22 8.25", "Ag 6.16 1.28 8.25", "Ag 6.16 4.13 8.53", "Ag 2.05 4.13 8.53", "Ag 2.06 7.06 8.57", "Ag 6.15 7.06 8.57", "Ag 2.09 10.00 8.71", "Ag 6.12 10.00 8.71", "Ag 2.09 12.86 9.43", "Ag 6.12 12.87 9.43", "Ag 4.07 2.53 9.91", "Ag 0.03 2.53 9.91", "Ag 4.10 5.45 9.99", "Ag 0.00 5.45 10.00", "Ag 0.00 8.36 10.01", "Ag 4.10 8.41 10.04", "Ag 0.00 11.25 10.19", "Ag 4.10 11.33 10.56", "Ag 6.15 1.00 11.21", "Ag 2.05 0.79 11.34", "Ag 6.15 3.87 11.41", "Ag 2.05 3.83 11.43", "Ag 2.06 6.82 11.43", "Ag 6.15 6.82 11.43", "Ag 2.03 9.77 11.49", "Ag 6.18 9.77 11.49", "Ag 5.66 12.43 12.85", "Ag 0.00 11.36 12.85", "Ag 0.00 8.25 12.85", "Ag 4.10 8.31 12.85", "Ag 4.10 5.29 12.85", "Ag 0.00 5.29 12.85", "Ag 0.01 2.27 12.85", "Ag 4.09 2.26 12.85", "Ag 2.55 12.42 12.85", "Ag 6.18 9.77 14.21", "Ag 2.03 9.77 14.21", "Ag 6.15 6.82 14.27", "Ag 2.06 6.82 14.27", "Ag 2.05 3.83 14.28", "Ag 6.15 3.87 14.29", "Ag 2.05 0.79 14.36", "Ag 6.15 1.00 14.50", "Ag 4.10 11.33 15.14", "Ag 0.00 11.25 15.52", "Ag 4.10 8.41 15.67", "Ag 0.00 8.36 15.69", "Ag 0.00 5.45 15.71", "Ag 4.10 5.45 15.71", "Ag 0.03 2.53 15.79", "Ag 4.07 2.53 15.79", "Ag 6.12 12.87 16.28", "Ag 2.09 12.86 16.28", "Ag 6.12 10.00 17.00", "Ag 2.09 10.00 17.00", "Ag 6.15 7.06 17.13", "Ag 2.06 7.06 17.13", "Ag 2.05 4.13 17.17", "Ag 6.16 4.13 17.17", "Ag 6.16 1.28 17.46", "Ag 2.05 1.22 17.46", "Ag 4.11 11.61 18.12", "Ag 0.00 11.57 18.24", "Ag 0.00 8.69 18.52", "Ag 4.11 8.68 18.52", "Ag 0.00 5.76 18.57", "Ag 4.11 5.75 18.58", "Ag 0.02 2.84 18.71", "Ag 4.08 2.84 18.71", "Ag 4.11 0.00 19.28", "Ag 0.00 0.00 19.28", "Ag 6.13 10.31 19.85", "Ag 2.08 10.31 19.85", "Ag 2.05 7.39 19.98", "Ag 6.16 7.38 19.99", "Ag 2.05 4.46 20.03", "Ag 6.16 4.45 20.04", "Ag 6.16 1.57 20.31", "Ag 2.05 1.53 20.44", "Ag 4.11 11.92 21.10", "Ag 0.00 11.86 21.10", "Ag 0.00 9.01 21.38", "Ag 4.11 9.01 21.39", "Ag 4.10 6.08 21.42", "Ag 0.01 6.08 21.43", "Ag 4.07 3.15 21.56", "Ag 0.04 3.15 21.56", "Ag 4.07 0.28 22.28", "Ag 0.04 0.28 22.28", "Ag 2.09 10.62 22.76", "Ag 6.13 10.61 22.76", "Ag 2.06 7.69 22.85", "Ag 6.16 7.69 22.85", "Ag 6.16 4.78 22.87", "Ag 2.05 4.74 22.89", "Ag 6.16 1.89 23.04", "Ag 2.05 1.81 23.41", "Ag 0.00 12.14 24.06", "Ag 4.11 12.35 24.20", "Ag 0.00 9.27 24.27", "Ag 4.11 9.32 24.28", "Ag 4.10 6.33 24.28", "Ag 0.01 6.32 24.29", "Ag -0.02 3.37 24.35", "Ag 4.13 3.37 24.35"]}, "notes_on_the_results": {"doubts": ["Few or none of the search's random starts led straight to this form, so a lower one may well exist.", "The grains are distorted even in their middles (an atom's neighbours lie up to 0.23 Å from their places), so the two boundaries interact. ", "Its other forms may differ from it only in their grains' thickness."]}, "run_times": ["search for the boundary's low forms, on the learned potential NEP89 (in LAMMPS) and the learned potential PET-MAD, 2 runs: 356 to 405 s each on 16 vCPUs (AMD EPYC).", "r²SCAN relaxation of the bulk, in our DFT code (1 atoms): 17 s on 16 vCPUs (AMD EPYC).", "r²SCAN relaxation of one form of the boundary, with single points of it and of the perfect crystal, in our DFT code, 3 runs (80 to 82 atoms): 341 to 626 s each on 16 vCPUs (AMD EPYC, Intel Xeon).", "r²SCAN relaxation of one form of the boundary, with single points of it and of the perfect crystal, in our DFT code, 3 runs (158 to 162 atoms): 317 to 1,231 s each on 32 vCPUs (Intel Xeon).", "r²SCAN single points of the bicrystal and the perfect crystal, in our DFT code, 3 runs (80 to 160 atoms): 49 to 99 s each on one H100.", "search for the weakest cut, on the learned potential PET-MAD (158 atoms): 116 s on 16 vCPUs (AMD EPYC).", "r²SCAN relaxation and single point of the cleaved cell, in our DFT code, 3 runs (44 to 158 atoms): 35 to 65 s each on one H100.", "PBEsol relaxation of the bulk, in our DFT code (1 atoms): 20 s on 16 vCPUs (AMD EPYC).", "PBEsol single points of the bicrystal and the perfect crystal, in our DFT code (158 atoms): 33 s on one H100.", "PBEsol single point of the cleaved cell, in our DFT code (158 atoms): 45 s on one H100.", "RPBE relaxation of the bulk, in our DFT code (1 atoms): 13 s on 16 vCPUs (AMD EPYC).", "RPBE single points of the bicrystal and the perfect crystal, in our DFT code (158 atoms): 35 s on one H100.", "RPBE single point of the cleaved cell, in our DFT code (158 atoms): 34 s on one H100.", "search for the perfect crystal's weakest flat cut, on the learned potential PET-MAD (44 atoms): 28 s on 8 vCPUs (AMD EPYC)."]}